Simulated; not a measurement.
{"material": "amorphous SiO₂/largely crystalline HfO₂ with an oxide layer of Ca, at 3.6×10¹⁴ cations/cm²", "family": "thinner and thicker dipole layers between amorphous silica and largely crystalline hafnia", "design": {"dopant": "Ca", "codopant": null, "share": 50, "cations": 4}, "added_cations_1e14_per_cm2": {"Ca": 3.63}, "method": "Learned potentials made this structure. NEP89 quenched the two films, and PET-MAD relaxed them, and then, with every mass set to 25 u, melted the middle of the stack at 5000 K, held it at 3200 K for 4.5 ps, cooled it to 1400 K in 9 ps and then to 100 K, and relaxed it. r²SCAN at 500 eV (PAW, Γ point, dipole correction) then relaxed it for up to 12 steps, towards 0.12 eV/Å. Atoms tagged 0 stayed where the potentials put them, and those tagged 2 moved as one body. The undoped stacks' and crystalline oxides' values were calculated beforehand in the DFT code, with the same PAW files. A threshold shift is the vacuum step of a blank, which is the same stack with a layer of HfO₂, less this stack's. The blank's layer has as many cations as this one. What HSE06 adds to the blank is taken from a blank with eight. No cell was tested for whether bonds still join the silica to the hafnia.", "check_against_measurements": "At this dose the method failed its check. With La, Al and Y, mean shifts from the blank were 0.165 V off, where predicting no shift gives 0.166, though the three came out in the measured order. From the stack with no layer, which wasn't the check's zero, they were 0.05 V off. The measured values were interpolated or scaled from other doses, and the other elements and quantities are unchecked at this one. No measured shift was compared for Ca.", "limits": "There is no silicon channel, gate metal or fixed charge, and the layer was put at the interface by hand. The potentials have no explicit long-range electrostatics. PET-MAD's energies favour large dipoles more than r²SCAN's do, so it probably exaggerates differences between layers. The slab's free faces can set its gap. The melt's height is fixed by an assumed volume for each oxide, which the added thickness mostly repeats.", "note": "This is one small glass. Its step scatters from glass to glass by 0.6 to 1.2 V, depending on the layer, so only the mean of many is a prediction. A state's shares are as the DFT code divides it among the atoms, and another division would give other shares.", "zero_of_the_shifts": "The blank only adds HfO₂ to HfO₂, which should shift nothing, yet its vacuum step lies 0.21 ± 0.05 V from that of the stack with no layer, for an unknown cause. So the zero of these shifts is unsure by about that much, and those from the blank were mostly more negative than the measured ones.", "threshold_shift_of_all_cells_V": {"mean": -0.455, "standard_error": 0.08, "cells": 128, "mean_from_the_stack_with_no_layer": -0.241}, "r2SCAN": {"vacuum_step_hafnia_less_silica_eV": 0.347, "slab_gap_eV": 3.522, "highest_filled_state_shares": {"O": 0.94, "Si": 0.0, "Hf": 0.05, "Ca": 0.01}, "lowest_empty_state_shares": {"O": 0.71, "Si": 0.24, "Hf": 0.01, "Ca": 0.04}, "threshold_shift_V": -1.735, "largest_force_left_eV_per_angstrom": 0.096, "dopants": {"Ca": {"effective_coordination_number": 4.68, "oxygen_bond_angstrom": 2.329, "share_of_its_oxygens_on_Si": 0.44, "share_of_its_oxygens_on_Hf": 0.69}}, "Si_O_Si_bridges": 43, "oxygens_on_one_Si": 10, "O_O_bonds": 0}, "structure_from_the_learned_potentials": {"cell_angstrom": [10.5, 10.5, 28.0], "elements": "O O Si O Si O O O O O Si Si O O O O O O O Si O O Si O O O O O Si O O O O Si O Si O Si O O Si O O O Si O O O Si O Si Si Si Si Si O O O O O O O O O Si Si Si Si O Si O Si O O O Hf O O O O O O O Hf Hf O O O O O Hf Hf O O O O O O Hf Hf O O Hf O Hf O O Hf Hf O Hf Hf O O Hf O Hf O O Hf O O O O O O Hf O Hf O O Hf O O O Hf O Hf Hf O O Hf Hf O Ca O O Ca Ca O Ca O", "tags": "11101100100001111100010011001010101110101001101101000000001100000111111121221212111222211121221111211111122112211222122221212222112211121122211211111111", "positions_angstrom": [[7.439, 3.384, 17.74], [10.169, 4.256, 9.649], [1.331, 0.666, 9.547], [2.556, 7.418, 8.93], [1.567, 10.262, 14.776], [6.996, 5.282, 14.631], [2.048, 0.667, 8.103], [3.734, 3.728, 6.17], [1.242, 9.621, 10.05], [0.396, 8.59, 7.886], [4.088, 7.032, 8.58], [5.14, 9.681, 7.051], [4.251, 5.845, 7.493], [2.208, 0.178, 13.309], [3.895, 10.051, 11.261], [9.801, 6.584, 13.824], [0.492, 7.187, 10.307], [0.992, 5.3, 12.187], [7.866, 5.01, 7.781], [4.957, 4.532, 6.854], [5.914, 10.472, 8.253], [8.202, 10.488, 9.625], [1.022, 4.642, 8.744], [4.654, 8.32, 7.79], [8.733, 0.091, 16.626], [6.281, 8.929, 10.347], [7.579, 8.41, 8.082], [7.849, 2.363, 8.52], [10.287, 5.185, 13.259], [9.134, 9.117, 6.009], [0.434, 1.008, 15.149], [1.551, 3.405, 7.832], [7.49, 4.308, 10.173], [1.189, 8.236, 9.234], [6.247, 0.181, 12.233], [1.596, 6.178, 11.013], [5.124, 8.057, 12.345], [7.139, 3.821, 8.6], [2.773, 7.08, 11.623], [9.204, 5.132, 5.638], [9.276, 0.933, 15.323], [6.347, 9.361, 5.976], [3.873, 10.435, 6.378], [2.082, 5.102, 9.857], [5.38, 9.468, 11.584], [7.524, 7.031, 5.894], [4.68, 5.484, 12.517], [10.381, 1.287, 9.163], [2.306, 0.413, 6.52], [2.083, 1.367, 10.829], [7.704, 5.474, 6.232], [7.001, 9.549, 9.076], [0.225, 5.644, 6.025], [2.143, 3.384, 6.29], [7.676, 8.526, 6.456], [5.615, 3.677, 8.071], [6.231, 4.824, 5.826], [2.024, 1.841, 5.786], [4.773, 6.66, 10.016], [8.877, 2.295, 10.922], [0.423, 7.21, 5.569], [0.58, 5.734, 7.619], [1.295, 9.807, 5.854], [1.266, 4.502, 5.461], [0.193, 8.676, 6.294], [4.371, 6.766, 11.647], [9.024, 3.905, 10.738], [8.819, 1.464, 9.519], [9.078, 4.561, 12.224], [5.615, 1.326, 13.284], [4.196, 1.773, 12.551], [3.048, 0.735, 12.023], [9.155, 6.85, 20.704], [2.214, 4.424, 16.782], [7.406, 9.602, 22.478], [5.658, 8.313, 22.098], [3.904, 0.401, 18.867], [2.16, 4.33, 20.515], [0.936, 8.395, 17.942], [3.91, 1.92, 22.537], [8.414, 0.163, 14.202], [5.356, 0.39, 14.574], [4.098, 3.046, 18.392], [9.162, 3.071, 22.103], [0.407, 0.486, 21.004], [5.664, 4.321, 20.518], [0.411, 1.92, 22.532], [7.414, 8.195, 14.684], [2.098, 1.757, 17.578], [5.672, 0.504, 17.009], [9.156, 8.314, 22.097], [9.214, 9.47, 18.345], [3.903, 9.604, 22.472], [7.407, 7.162, 22.525], [7.394, 5.591, 18.95], [2.553, 10.228, 16.076], [3.771, 5.552, 18.892], [5.34, 3.318, 16.21], [7.407, 5.73, 20.998], [6.834, 9.93, 15.566], [5.679, 5.81, 16.849], [2.511, 6.817, 16.164], [5.458, 9.583, 18.423], [0.09, 3.226, 17.723], [2.43, 6.912, 18.06], [3.905, 7.164, 22.524], [3.907, 4.359, 22.47], [2.088, 3.623, 18.55], [2.106, 10.089, 18.171], [0.403, 9.605, 22.469], [3.906, 5.733, 20.998], [7.28, 3.625, 15.656], [6.23, 8.497, 16.901], [7.412, 1.918, 22.539], [3.908, 0.486, 21.01], [0.409, 4.36, 22.466], [5.671, 4.438, 18.292], [5.661, 9.572, 20.52], [2.158, 6.852, 20.7], [5.662, 3.068, 22.105], [2.16, 1.6, 20.716], [0.293, 0.22, 18.878], [5.657, 6.846, 20.708], [0.594, 5.553, 18.831], [2.155, 9.576, 20.514], [9.16, 4.325, 20.515], [2.16, 3.072, 22.1], [5.661, 1.597, 20.723], [4.042, 1.787, 16.725], [7.42, 10.204, 18.922], [9.158, 1.6, 20.719], [7.409, 0.483, 21.011], [8.764, 5.285, 16.482], [8.829, 7.85, 17.248], [6.511, 2.616, 13.67], [2.156, 8.316, 22.094], [0.35, 4.216, 14.408], [7.325, 6.813, 16.189], [0.407, 5.735, 20.993], [7.412, 4.358, 22.473], [9.152, 9.575, 20.518], [9.127, 4.533, 18.295], [1.063, 3.005, 15.833], [0.408, 7.164, 22.52], [3.925, 5.148, 15.317], [0.563, 9.025, 14.61], [3.635, 8.483, 18.334], [9.194, 8.672, 13.359], [6.63, 4.58, 12.554], [2.888, 2.51, 15.196], [0.229, 7.153, 15.912], [8.956, 2.497, 15.417]]}, "structure_after_r2SCAN": {"cell_angstrom": [10.5, 10.5, 28.0], "elements": "O O Si O Si O O O O O Si Si O O O O O O O Si O O Si O O O O O Si O O O O Si O Si O Si O O Si O O O Si O O O Si O Si Si Si Si Si O O O O O O O O O Si Si Si Si O Si O Si O O O Hf O O O O O O O Hf Hf O O O O O Hf Hf O O O O O O Hf Hf O O Hf O Hf O O Hf Hf O Hf Hf O O Hf O Hf O O Hf O O O O O O Hf O Hf O O Hf O O O Hf O Hf Hf O O Hf Hf O Ca O O Ca Ca O Ca O", "tags": "11101100100001111100010011001010101110101001101101000000001100000111111121221212111222211121221111211111122112211222122221212222112211121122211211111111", "positions_angstrom": [[7.252, 3.342, 17.521], [10.154, 4.242, 9.613], [1.268, 0.662, 9.503], [2.556, 7.418, 8.93], [1.396, 10.241, 14.544], [6.879, 5.289, 14.395], [2.048, 0.667, 8.103], [3.734, 3.728, 6.17], [1.197, 9.629, 10.038], [0.396, 8.59, 7.886], [4.088, 7.032, 8.58], [5.14, 9.681, 7.051], [4.251, 5.845, 7.493], [2.116, 0.16, 13.124], [3.812, 10.103, 11.077], [9.64, 6.632, 13.627], [0.441, 7.174, 10.245], [0.911, 5.295, 12.137], [7.866, 5.01, 7.781], [4.957, 4.532, 6.854], [5.914, 10.472, 8.253], [8.189, 10.476, 9.646], [1.022, 4.642, 8.744], [4.654, 8.32, 7.79], [8.564, 0.061, 16.365], [6.242, 8.887, 10.299], [7.579, 8.41, 8.082], [7.849, 2.363, 8.52], [10.161, 5.217, 13.172], [9.134, 9.117, 6.009], [0.254, 0.982, 14.888], [1.551, 3.405, 7.832], [7.472, 4.285, 10.151], [1.189, 8.236, 9.234], [6.158, 0.278, 11.988], [1.533, 6.188, 10.996], [4.999, 8.157, 12.289], [7.139, 3.821, 8.6], [2.668, 7.148, 11.59], [9.204, 5.132, 5.638], [9.097, 0.916, 15.068], [6.347, 9.361, 5.976], [3.873, 10.435, 6.378], [2.071, 5.113, 9.856], [5.284, 9.521, 11.457], [7.524, 7.031, 5.894], [4.524, 5.561, 12.539], [10.328, 1.246, 9.042], [2.306, 0.413, 6.52], [1.975, 1.436, 10.742], [7.704, 5.474, 6.232], [7.001, 9.549, 9.076], [0.225, 5.644, 6.025], [2.143, 3.384, 6.29], [7.676, 8.526, 6.456], [5.615, 3.677, 8.071], [6.231, 4.824, 5.826], [2.024, 1.841, 5.786], [4.728, 6.656, 10.033], [8.912, 2.27, 10.896], [0.423, 7.21, 5.569], [0.58, 5.734, 7.619], [1.295, 9.807, 5.854], [1.266, 4.502, 5.461], [0.193, 8.676, 6.294], [4.262, 6.838, 11.653], [9.013, 3.88, 10.706], [8.804, 1.448, 9.501], [8.991, 4.557, 12.158], [5.521, 1.371, 13.082], [4.096, 1.83, 12.375], [2.963, 0.768, 11.889], [8.926, 6.803, 20.454], [2.023, 4.386, 16.578], [7.177, 9.555, 22.227], [5.429, 8.266, 21.847], [3.69, 0.349, 18.62], [1.931, 4.283, 20.264], [0.72, 8.363, 17.685], [3.68, 1.873, 22.286], [8.224, 0.17, 13.948], [5.24, 0.386, 14.319], [3.924, 2.984, 18.149], [8.933, 3.024, 21.852], [0.178, 0.439, 20.753], [5.434, 4.274, 20.267], [0.182, 1.873, 22.281], [7.248, 8.19, 14.454], [1.902, 1.725, 17.333], [5.449, 0.433, 16.763], [8.927, 8.267, 21.846], [9.008, 9.443, 18.111], [3.674, 9.557, 22.222], [7.178, 7.115, 22.274], [7.174, 5.569, 18.698], [2.361, 10.191, 15.849], [3.545, 5.491, 18.637], [5.175, 3.25, 15.952], [7.178, 5.684, 20.747], [6.667, 9.898, 15.369], [5.502, 5.723, 16.578], [2.292, 6.784, 15.916], [5.224, 9.516, 18.177], [-0.101, 3.187, 17.532], [2.197, 6.854, 17.811], [3.676, 7.117, 22.273], [3.678, 4.312, 22.219], [1.935, 3.571, 18.33], [1.894, 10.045, 17.939], [0.174, 9.558, 22.218], [3.677, 5.686, 20.747], [7.119, 3.631, 15.452], [5.999, 8.438, 16.647], [7.182, 1.871, 22.288], [3.679, 0.439, 20.759], [0.18, 4.314, 22.215], [5.476, 4.389, 18.05], [5.432, 9.525, 20.269], [1.929, 6.805, 20.449], [5.433, 3.021, 21.854], [1.931, 1.553, 20.465], [0.076, 0.189, 18.627], [5.428, 6.799, 20.457], [0.354, 5.552, 18.586], [1.926, 9.529, 20.264], [8.931, 4.278, 20.264], [1.931, 3.025, 21.85], [5.432, 1.55, 20.472], [3.861, 1.745, 16.482], [7.198, 10.142, 18.649], [8.929, 1.554, 20.468], [7.18, 0.436, 20.76], [8.556, 5.246, 16.268], [8.622, 7.843, 16.984], [6.415, 2.654, 13.454], [1.927, 8.269, 21.843], [0.176, 4.262, 14.327], [7.126, 6.788, 15.952], [0.178, 5.688, 20.742], [7.183, 4.311, 22.222], [8.922, 9.528, 20.267], [8.939, 4.502, 18.079], [0.87, 2.951, 15.669], [0.179, 7.118, 22.269], [3.696, 5.089, 15.07], [0.391, 9.02, 14.329], [3.409, 8.422, 18.088], [9.001, 8.687, 13.124], [6.482, 4.626, 12.386], [2.693, 2.484, 14.969], [0.04, 7.191, 15.69], [8.787, 2.477, 15.206]]}, "run_times": ["melt and quench of 2 cells with the learned potential PET-MAD, 64 runs (152 atoms): 1,801 to 5,402 s each on 4 vCPUs (AMD EPYC, Intel Xeon).", "r²SCAN relaxation, 128 runs (152 atoms): 85 to 883 s each on 16 vCPUs (AMD EPYC, Intel Xeon).", "HSE06 single point, 4 runs (152 atoms): 352 to 643 s each on 16 vCPUs (AMD EPYC, Intel Xeon)."]}